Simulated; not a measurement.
{"formula": "Y5Si2Se2", "space_group": "Cmce", "property": "plasma frequency and Fermi velocity", "method": {"name": "r²SCAN", "program": "The DFT code and BoltzTraP2 26.3.1", "known_error": "In our tests on 28 metals, its plasma frequencies missed the measured ones by 13% in the median and were mostly too high, most of all in the magnets Fe and FeSn, at 1.7 and 2.6 times the measured."}, "notes": ["BoltzTraP2 interpolated the bands from 1598 irreducible k-points. The sums over the Fermi surface are at 300 K, without spin–orbit coupling. The plasma frequency is Drude's, unscreened. All electrons are taken to have one mean free path λ, which isn't calculated. Correlations that make electrons heavier are left out.", "These are the figures of the magnetic order that is given, and can change much with that order."], "caution": "The crystal's structure or ground state is in some doubt; see the notes after the results.", "values": {"plasma_frequency_eV": 2.11, "rms_fermi_velocity_1e5_m_per_s": 2.54, "resistivity_times_mean_free_path_1e-16_ohm_m2": 30.4, "lowest_plasma_frequency_eV": 1.83, "highest_plasma_frequency_eV": 2.35, "resistivity_times_mean_free_path_along_best_axis_1e-16_ohm_m2": 25.2, "resistivity_times_mean_free_path_along_worst_axis_1e-16_ohm_m2": 38.4, "spin_polarisation_of_current_percent": 1}, "structure": {"cell": {"a": 14.573, "b": 7.613, "c": 7.619}, "sites": [["Y", "4a", 0, 0, 0], ["Y", "16g", 0.1321, 0.1678, 0.3338], ["Si", "8f", 0, 0.127, 0.6265], ["Se", "8d", 0.2023, 0, 0]], "relaxed_in": "r²SCAN", "starting_structure": "a calculated one from the Alexandria database"}, "ground_state": {"method": "r²SCAN", "program": "dft", "energy_above_hull_meV_per_atom": 102, "magnetic_order": "ferromagnetic", "kind_of_order_is_decided_in_this_method": false}, "notes_on_the_results": {"notes": ["The plasma frequency is 2.35 eV along b, 2.12 along c and 1.83 along a, with a root mean square of 2.11.", "The resistivity times λ is 25.2 × 10⁻¹⁶ Ω m² along b, 30.5 along c and 38.4 along a, with a harmonic mean of 30.4.", "The mean plasma frequency is 1.50 eV for the majority spin and 1.48 eV for the minority spin, which add in squares. In these sums the two spins have 0.27 and 0.35 states per eV and atom, with root-mean-square velocities of 2.74 and 2.38 × 10⁵ m/s. With one relaxation time, the current's spin polarisation is 1%, in favour of the majority spin.", "The remaining notes are on the crystal's structure and ground state.", "The magnetic order is undecided, since the lowest states are too close to rank with confidence. DFT often gives a metal weak moments that the real one lacks, so this one's may not be real."]}, "run_times": {"this_property": ["r²SCAN single point with band energies, 11 runs (18 atoms, 288 k-points, spin-polarised): from 68 s (bands at 320 k-points) to 5.3 min (bands at 533 k-points) on 16 vCPUs, summing to 30 min.", "BoltzTraP2, band interpolation and Boltzmann transport, 5 runs (18 atoms): from 4 s (19 bands, 42 irreducible k-points) to 26 s (20 bands, 1,598 irreducible k-points) on 4 vCPUs (AMD EPYC), summing to 50 s.", "Together these used 7.9 vCPU-hours."]}}